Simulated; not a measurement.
{"formula": "Sc2TiMnSi2", "space_group": "P-4m2", "property": "magnetocrystalline anisotropy and orbital moments", "method": {"name": "r²SCAN with spin–orbit coupling, in the projected form, by second variation, summed by tetrahedra", "program": "dft", "known_error": "On 20 ferromagnetic metals in our tests, given their measured structures and orders, it had the measured easy direction for 16 and the anisotropy constant within a factor of two for 10, but another order can reverse its sign. r²SCAN has no unique form for spins that can tilt. On 60 random magnets with small cells, in the DFT code but with smearing, older PAW data and coarser k-meshes, the spin–orbit part in its multicollinear form, which we trust less, differed from the projected form's by a median of 21%, and had the other sign for 6. In the projected form, second variation came within 10% of self-consistent runs for 56 of the 58 of those that had both."}, "notes": ["The anisotropy is for 0 K, and includes the dipolar energy. We haven't tested the orbital moments against measurements.", "The remaining notes are on the crystal's structure and ground state.", "r²SCAN can give a metal moments that are too large, or that the real one lacks, and can choose the wrong order."], "structure": {"cell": {"a": 3.848, "c": 7.039}, "sites": [["Sc", "2g", 0, 0.5, 0.3454], ["Ti", "1a", 0, 0, 0], ["Mn", "1b", 0.5, 0.5, 0], ["Si", "2g", 0, 0.5, 0.7498]], "relaxed_in": "r²SCAN", "starting_structure": "a calculated one from the Open Quantum Materials Database"}, "values": {"anisotropy_constant_MJ_per_m3": 0.12, "anisotropy_energy_meV_per_magnetic_atom": 0.079, "easy_axis": "c", "direction_is_clear_of_the_k_point_error": true, "spin_magnetisation_T": 0.15, "orbital_moments_μB": {"spins along c": {"Ti": -0.015, "Mn": 0.014}, "spins along a": {"Ti": -0.012, "Mn": 0.008}}}, "ground_state": {"method": "r²SCAN", "program": "dft", "energy_above_hull_meV_per_atom": 1, "magnetic_order": "ferrimagnetic"}, "notes_on_the_results": {"notes": ["Spin–orbit coupling is added to the collinear state by second variation. In r²SCAN the spin moments within atomic spheres are Sc −0.15, Ti −0.89, Mn 3.13 μB. The magnetic atoms are taken to be those of Mn.", "The easy axis is c. Spins at right angles to it, along a, cost 0.079 meV per magnetic atom more, so K = 0.121 MJ/m³, to within about 0.015 from the k-points and how they are summed.", "In meV per magnetic atom, the energy along a less that along c is made of +0.051 from spin–orbit coupling in second variation with smearing, +0.003 from removing the smearing and +0.024 from the dipolar fields between the atoms (without a sample's shape). Half the change in each element's spin–orbit energy is Sc +0.008, Ti −0.009, Mn +0.050, Si +0.003. That splits what two elements cause together equally between them, and would add up to the first part if second order were exact.", "Orbital moments are means over a site's atoms, projected on orthogonalised (Löwdin) atomic orbitals, in second variation, and positive where parallel to the atom's spin.", "The anisotropy field 2|K|/M would be 1.99 T and the hardness 2.55, but no field, magnetic hardness or energy product is given as a value where μ₀M is under 0.2 T.", "The dipolar part is summed over the spin density of the run without spin–orbit coupling. It leaves out each atom's field on itself, taking an atom to be all the points that lie nearest to it. With touching spheres as the atoms, it would be +0.029 meV per magnetic atom, in place of +0.024.", "In its projected form, r²SCAN sees the spin density only along the direction that is being tested, so a tilt of the spins away from that direction has no exchange field.", "The finest k-mesh has 3,456 points. The directions' energies are summed on it by tetrahedra, which have no smearing but converge more slowly with the k-mesh. The density, the spin and orbital moments and the elements' shares have a Gaussian smearing of 0.1 eV. The PAW data and the cutoff, of 528 eV, are the defaults of the DFT code."]}, "run_times": {"this_property": ["r²SCAN single point (6 atoms, 432 k-points, spin-polarised): 19 s on 4 vCPUs (Intel Xeon).", "NumPy and SciPy, dipolar sum over the spin density: 3 s on 4 vCPUs (Intel Xeon).", "r²SCAN single point with force-theorem magnetic anisotropy, continued from the converged state (6 atoms, 432 k-points, 3,456-point k-mesh for the non-self-consistent bands, spin-polarised): 96 s on 4 vCPUs (Intel Xeon).", "Together these used 7.9 vCPU-minutes."]}}